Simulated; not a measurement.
{"material": "amorphous Hf₆₂Al₃₈ oxynitride with 40% N", "family": "amorphous high-κ oxides", "design": {"base": "Al", "second": "Hf", "second_percent": 62, "third": null, "third_percent": 0, "fourth": null, "fourth_percent": 0, "nitrogen": 40}, "nominal_atomic_percent": {"Al": 15.15, "Hf": 24.72, "N": 24.05, "O": 36.08}, "method": "The learned potential PET-MAD-S 1.6 cooled 6 melts of about 100 atoms (starting temperature 4400 to 4500 K) at 96 to 99 K/ps, with its pressure corrected to DFT's, to 45% of their starting temperature, and then to 300 K in a few ps. r²SCAN+rVV10 then relaxed each glass's atoms and volume at 0 K. Springs kept the hot anions from pairing. So fast a quench leaves more disorder than a real glass has, and the composition may really crystallise or unmix. VASP then calculated the cells in r²SCAN+rVV10 at one k-point, without spin. A cell counts as relaxed if no force is over 0.15 eV/Å. A learned potential proposes how the ions follow a strain or a field, and directions in which it slides are pinned. That can leave one cell's modulus a fifth too high. The moduli are Voigt's averages, an upper bound. Neighbours are counted within 1.32 times the cation's usual distance to its three nearest anions, and their means are over the cations. The mean bond length averages each kind of bond's median. The formation energy is from the elements' crystals and molecules, whose runs had their own cutoff and k-meshes, with no correction. The electrons' responses are plain r²SCAN's. The spectrum is of independent electrons on a finer mesh, with the empty bands raised by HSE06's shift. Tauc's line is fitted where α is 30,000 to 200,000 per cm, and no gap is given where it ends well below the cells' lowest transitions. The index is at 633 nm, from ε∞ in a finite field, with that spectrum's dispersion.", "check_against_measurements": {"summary": "Against measurements on dense films and bulk glasses of oxides and oxynitrides, this method's mean error, and its root-mean-square error in a change, were: density 1% low and 5% (45 cases); Young's modulus 18% low and 21% (29 cases); index 1% high and 3% (34 cases); dielectric constant κ 3% low and 37% (76 cases); Tauc gap 13% low and 23% (31 cases, and 1 with no value). Over amorphous materials of all sorts, they were 1% high and 2% for 50 bond lengths, and 1% high and 13% for 53 coordination numbers. No formation energy or thermal conductivity was compared.", "properties": {"density": {"bar": "met", "least_change_taken_as_resolved": "12%"}, "Young's modulus": {"bar": "missed, with an error in a change of 21% (23% among films), against a bar of 11% and 64% for predicting no change", "least_change_taken_as_resolved": "26%"}, "refractive index": {"bar": "missed, with an error in a change of 4.1% among films, against a bar of 3.5% and 19% for predicting no change", "least_change_taken_as_resolved": "7%"}, "dielectric constant κ": {"bar": "missed, with an error in a change of 37% (45% among films), against a bar of 15% and 90% for predicting no change", "least_change_taken_as_resolved": "57%"}, "Tauc gap": {"bar": "missed, with an error in a change of 23%, against a bar of 9% and 39% for predicting no change", "least_change_taken_as_resolved": "26%"}, "mean bond length": {"bar": "missed, with an error in a change of 2.7% among films, against a bar of 2% and 22% for predicting no change", "least_change_taken_as_resolved": "4%"}, "mean coordination number": {"bar": "missed, with an error in a change of 13% (15% among films), against a bar of 10% and 69% for predicting no change", "least_change_taken_as_resolved": "17%"}}}, "density_g_per_cm3": {"mean": 7.811, "standard_error": 0.076, "cells": 6}, "youngs_modulus_gpa": {"mean": 158.908, "standard_error": 4.71, "cells": 6}, "refractive_index": {"mean": 2.242, "standard_error": 0.005, "cells": 4}, "static_dielectric_constant": {"mean": 19.472, "standard_error": 1.06, "cells": 4}, "tauc_gap_ev": {"mean": 3.578, "standard_error": 0.206, "cells": 4}, "mean_coordination": {"mean": 5.3, "standard_error": 0.049, "cells": 6}, "mean_bond_length_angstrom": {"mean": 2.039, "standard_error": 0.004, "cells": 6}, "formation_energy_ev_per_atom": {"mean": -2.698, "standard_error": 0.006, "cells": 6}, "reuss_lower_bound_on_youngs_modulus_gpa": 142.766, "neighbours": {"Al": {"N": {"number": 1.769, "median_distance_angstrom": 1.879}, "O": {"number": 2.637, "median_distance_angstrom": 1.813}}, "Hf": {"N": {"number": 2.718, "median_distance_angstrom": 2.14}, "O": {"number": 3.128, "median_distance_angstrom": 2.122}}, "N": {"Al": {"number": 1.11, "median_distance_angstrom": 1.879}, "Hf": {"number": 2.793, "median_distance_angstrom": 2.14}}, "O": {"Al": {"number": 1.106, "median_distance_angstrom": 1.813}, "Hf": {"number": 2.147, "median_distance_angstrom": 2.122}}}, "spectrum": {"note": "Near and below the gap it includes the defect states that so fast a quench leaves.", "photon_energy_ev": [2.6, 3.1, 3.6, 4.1, 4.6, 5.1, 5.6, 6.1, 6.6], "epsilon_2": [0.0, 0.0, 0.069, 0.367, 1.083, 2.15, 3.34, 4.25, 4.832]}, "notes_on_the_results": {"remarks": ["HSE06's highest filled and lowest empty levels at Γ, which may be a defect's, lie 3.37, 4.13, 3.62, 3.37 eV apart in the cells. It puts the six levels on each side of the gap 0.84 eV further apart, on average, than r²SCAN does.", "Tauc's line is fitted to the cells' mean r²SCAN spectrum of independent electrons, raised by that much, where α is 30,000 to 200,000 cm⁻¹. α first reaches 10,000 cm⁻¹ at 3.85 eV and 100,000 cm⁻¹ at 4.65 eV.", "The cells' own indices are 2.235, 2.232, 2.245, 2.255, and those cells' mean density is 7.878 g/cm³."]}, "run_times": ["melt and quench on the learned potential PET-MAD-S 1.6 (with VASP's single points, to correct its pressure), 6 runs (98 to 103 atoms): 3,228 to 7,505 s each on 4 vCPUs (AMD EPYC, Intel Xeon).", "r²SCAN+rVV10 relaxation in VASP, 6 runs (98 to 103 atoms): 391 to 575 s each on 16 vCPUs (AMD EPYC).", "r²SCAN response to a field in VASP, 4 runs (98 to 103 atoms): 714 to 1,547 s each on 16 vCPUs (AMD EPYC, Intel Xeon).", "r²SCAN+rVV10 force constants in VASP, 4 runs (98 to 103 atoms): 520 to 853 s each on 16 vCPUs (AMD EPYC, Intel Xeon).", "r²SCAN+rVV10 elastic constants in VASP, 6 runs (98 to 103 atoms): 866 to 2,232 s each on 16 vCPUs (AMD EPYC).", "HSE06 levels in VASP, 4 runs (98 to 103 atoms): 143 to 250 s each on 16 vCPUs (AMD EPYC, Intel Xeon).", "r²SCAN optical spectrum in VASP, 4 runs (98 to 103 atoms): 778 to 1,155 s each on 16 vCPUs (AMD EPYC)."]}